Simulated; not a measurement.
{"formula": "Sr6ScAl(BO3)6", "space_group": "R-3", "property": "point defect", "of": {"defect": "Si on Al's site"}, "method": {"name": "r²SCAN supercell at one k-point, searched from several starting structures in PBEsol, corrected for its size, and set against HSE06's band edges", "program": "VASP 6.6.1, with our DFT code for the band edges and the permittivity, and pydefect 0.10.1 for the correction"}, "notes": ["Charges from +1 to −1 were calculated, in a supercell of 128 atoms whose images lie 12.0 Å apart. There, at one mean-value k-point, away from Γ, VASP relaxed eleven defect structures with PBEsol, and then, with r²SCAN, the best at each charge that the defect held. A relaxation stops, often at its first step in the second functional, once it is predicted to gain under 4 meV more in the first or 8 meV in the second, and that gain is counted. One that runs out of steps may have up to 50 meV left. The size correction (after Kumagai and Oba) uses a static permittivity of 9.9 to 10.5 by axis.", "Only the nearest neighbours are listed, so longer bonds may be left out.", "The remaining notes are on the crystal's structure and ground state.", "The gap in r²SCAN is typically 20 to 30% too narrow, by our tests."], "caution": "Some of these results are doubtful; see the notes after them.", "values": {"stable_charges": null, "transition_levels": null, "formation_energy_with_fermi_level_at_valence_band_top_eV": null, "formation_energy_with_fermi_level_in_mid_gap_eV": null}, "structure": {"cell": {"a": 12.04, "c": 9.002}, "sites": [["Sr", "18f", 0.0401, 0.4727, 0.305], ["Sc", "3a", 0, 0, 0], ["Al", "3b", 0, 0, 0.5], ["B", "18f", 0.056, 0.1864, 0.2388], ["O", "18f", 0.0108, 0.2643, 0.1914], ["O", "18f", 0.0279, 0.8754, 0.1428], ["O", "18f", 0.0439, 0.1501, 0.3862]], "relaxed_in": "r²SCAN", "starting_structure": "a calculated one from the Materials Cloud three-dimensional crystals database, as copied in the data set Massive Atomic Diversity"}, "ground_state": {"method": "r²SCAN", "program": "our DFT code", "energy_above_hull_meV_per_atom": 0, "magnetic_order": "none"}, "notes_on_the_results": {"notes": ["The band edges are HSE06's, by our DFT code, 6.9 eV apart. Aligned by the mean electrostatic potential, HSE06's valence-band top lies 0.85 eV below r²SCAN's, and its conduction-band bottom 0.62 eV above r²SCAN's, whose gap is 5.41 eV with the supercell's settings. Unless it is said below, a deep level stays put while those edges move, so its depth changes by that edge's shift.", "The defect's levels aren't settled, since at a charge of −1 a run didn't finish or didn't settle.", "The study goes on without counting those runs of the defect, so none of the numbers below is settled. As the Fermi level rises through the gap, the defect's charge goes from +1 to 0, then −1. (+1/0) lies 5.24 eV above the valence-band top and 1.65 eV below the conduction-band bottom: its electron traps itself on a single Sc (one with 6 O neighbours). That comes from the closed shell's own orbital, counted from the band edge, which avoids the self-interaction that spreads such a carrier. This level moves with that edge, so HSE06's shift is no part of its depth. (0/−1) isn't settled: it comes out 6.10 eV above the valence-band top and 0.79 eV below the conduction-band bottom, but would move towards the trapped electron's level by as much as that one is too deep. The crossing (+1/−1) doesn't depend on that, and lies 5.67 eV above the valence-band top. A missing state could only deepen the donor level.", "At a charge of +1, it has 6 O at 1.80 Å, where Al had 6 O at 1.91 Å. At a charge of −1, it has 3 O at 1.78 Å, where Al had 6 O at 1.91 Å (of which 3 O are now 2.79 Å away), and 3 O atoms have moved 0.9 Å away from the defect's site. At a charge of 0 the defect has the trapped electron. 92% of its orbital is on one Sc. The Sc's 6 bonds to O, of 2.11 to 2.15 Å, lengthen by between 0.08 and 0.17 Å.", "Formation energy, not settled: 0.42 eV with the Fermi level in mid-gap (−3.03 eV at the valence-band top and 1.42 eV at the conduction-band bottom), under the conditions of growth that favour the defect most, with chemical potentials, counted from the elements at 0 K, of −0.75 eV for Si and −2.29 eV for Al, in equilibrium with solid Sr₃(BO₃)₂ from the Materials Project, solid Sr₃Sc(BO₃)₃ from the Materials Project, solid SrB₆ from the Materials Project, solid SrB₂O₄ from the Materials Project and solid SrSiO₃ from the Materials Project. Where the energy is below zero, the defect would form until it had moved the Fermi level.", "At a charge of 0 the defect can capture a hole from the valence-band top, which frees 5.24 eV. Its luminescence isn't settled, since its levels aren't, so these numbers are only for information. The atoms then move, by 1.9 amu^½ Å in mass-weighted distance, and give 1.23 eV to phonons, so the emission peaks at 4.01 eV. Of that relaxation, 0.34 eV is the correction for the cell's size, mostly for the ions' polarisation beyond it. The motion and its forces are only those within the cell. By the forces that set off that motion, the phonons' mean energy is 80 meV, and so the Huang–Rhys factor is 15. That makes the band 0.74 eV wide at half its height in the cold, and 0.77 eV at 300 K. The two states' parabolas cross 3.3 eV up, which is the classical barrier to capture without light. Any error in HSE06's gap passes into these energies.", "At a charge of −1 at least one starting structure didn't settle, or rearranged the whole cell, and is left out."], "on_the_method": {"known_error": "Twenty donors' levels were 0.15 eV from measured ones on average, but the seven deeper than 0.1 eV were 0.4 off and the worst 1.4; formation energies were 0.5 eV off for Schottky and Frenkel pairs, nearly all in halides, and a like calculation of neutral oxygen vacancies was 0.8 eV off."}}, "run_times": {"this_property": ["Our DFT code, r²SCAN single point (32 atoms, 3×3×3 k-mesh): 7 s on 4 vCPUs (Intel Xeon 6975P-C).", "Our DFT code, HSE06 single point with band energies (32 atoms, 3×3×3 k-mesh, bands at 4 k-points): 2.0 min on 16 vCPUs (AMD EPYC).", "Our DFT code, r²SCAN single point with band energies (32 atoms, 4×4×4 k-mesh, bands at 4 k-points): 4 s on 16 vCPUs (AMD EPYC).", "Our DFT code, r²SCAN DFPT Γ-point phonons, permittivity and Born charges with their ground state (32 atoms, 3×3×3 k-mesh, further k-points of its own for the field's response): 55 s on 16 vCPUs (AMD EPYC).", "pydefect, finite-size charge corrections, 14 runs: 2 to 7 s each on 4 vCPUs, summing to 42 s.", "Its runs, timed or not, include those on the perfect crystal, and any on an element, but not those behind its hull of competing phases."]}}